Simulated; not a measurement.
{"title": "Infrared bands before and after a step. Neutral ligand's displacement, on hydroxylated monoclinic HfO₂(-111), with 2.3 terminal OH and 2.3 bridging OH per nm²: a surface O displaces CO from Mo(CO)₆", "sort": "neutral ligand's displacement", "process": "Steps of this sort occur in a precursor's half-cycle of atomic layer deposition. These molecules and this surface are one of many combinations that were calculated for comparison, and need not be a working process.", "equation": "Mo(CO)₆ → Mo(CO)₅* + CO", "notation": "A star marks what is bound to the surface. CO is carbonyl.", "surface": "hydroxylated monoclinic HfO₂(-111), with 2.3 terminal OH and 2.3 bridging OH per nm²", "molecules": ["Mo(CO)₆, hexacarbonylmolybdenum", "CO, carbon monoxide"], "series": [{"series": "on several surfaces: a surface X displaces CO from Mo(CO)₆", "what_changes": "the surface", "here": "hydroxylated monoclinic HfO₂(-111), with 2.3 terminal OH and 2.3 bridging OH per nm²"}, {"series": "on hydroxylated monoclinic HfO₂(-111), with 2.3 terminal OH and 2.3 bridging OH per nm²: a surface O displaces CO from M(CO)₆", "what_changes": "the central atom M", "here": "Mo"}], "method": {"structures": "The slab was cut from the bulk crystal, with 3 trilayers, of which the lowest is held. Water was split on it, at places that were sought with the learned potential PET-MAD and ranked in r²SCAN+rVV10. Its back has the same ending, which is held too. The cell has r²SCAN+rVV10's own lattice constants. A terminal OH can lean over to bridge two Hf at almost no change of energy, so an adsorbate can move it. On the like face of ZrO₂ every OH is bridging. A learned potential (or in a few steps a rule) proposed the step's product, and r²SCAN+rVV10 in our DFT code relaxed it and the surface before the step. Lower forms may exist. The periodic cell is 11.87 by 12.09 Å at 114°, with about 10 Å of vacuum along z. For this record each method relaxed all but the 45 held atoms again, in that same cell, by our quasi-Newton optimiser on VASP's forces, to 0.015 eV/Å unless a doubt says otherwise.", "dft": "Plane-wave PAW DFT in VASP 6.6.1, with a cutoff of 520 eV, the Γ point alone, Gaussian smearing of 0.01 eV, a dipole correction, and no spin unless a note says so. A value is r²SCAN+rVV10's unless it names another method.", "vibrations": "Each method's force constants are from central differences of its forces, at ±0.03 Å, or ±0.015 Å for an H on C, N, O, F or another H. Only the atoms whose positions are listed move: the added and the reacting groups, some other groups whose bond to H the step stretches, shortens or turns, and some of the atoms that hold them. The others are held in place, and atoms that a translation of the slab relates share their constants.", "bands": "A band gathers nearby modes with one assignment, and gives their summed intensity and their mean wavenumber, weighted by the intensities of r²SCAN+rVV10's modes. Another method's modes, and those with every moving H replaced by D, are matched by overlap, and left out where that is poor. Modes under 300 cm⁻¹ aren't given, nor the slab's own, nor most that are dark because like groups move out of phase. A band's coupling is the kinetic energy that the held neighbours would have as free masses, as a share of its own. It's stated from 4%, where the band is less sure, and the band is left out from 8%, or from 30% for a ligand's own motion. Some that are given still lie among the slab's own phonons, and would mix with them.", "assignments": "Our code makes the assignments, by each bond's share of the potential energy and the bends' kinetic energies. Shares are rough for bends, and for bonds in a ring or a bridge, so a name with a share under half is unsure too. “On” lists a group's bonded neighbours, and a dash says nothing of a bond's order. Symmetric and antisymmetric compare a bridge's bonds to like atoms, and otherwise the like bonds of the atom that is named first. A skeletal bend changes the directions of the named atom's bonds to heavy atoms. Its share is scaled down above 1100 cm⁻¹, where such motion is mostly recoil. A group is called hydrogen-bonded if its H points towards a C, N, O or F within 2.2 Å, and weakly so within 2.6 Å. Those limits are 2.3 and 2.9 Å for a heavier chalcogen or halogen, and 1.8 and 2.05 Å for a hydride. A force constant is the Cartesian one between the bond's two atoms, along the bond, and not a valence one.", "intensities": "An intensity is the usual double-harmonic one, per mole of cells, for only the named directions of the field. The normal one is from the slope of the whole cell's dipole, so it includes the slab's screening, and is that for a field in the vacuum. That slope is found from the forces in fields of ±0.1 V/Å in PBEsol, and otherwise from the displacements. The in-plane one sums both directions, from PBEsol's Born charges by perturbation theory, with no dipole correction. These are rough on so few k-points, and what their sum misses zero by is taken off the slab's own heavy atoms.", "anharmonicity": "“With anharmonicity” is an estimate for stretches of H, which takes each bond as a Morse oscillator whose exponent is from DFT's forces at ±0.06 Å, with one exponent for all of a carbon's H. It's rough for hydrogen-bonded groups."}, "known_errors": ["Against 27 measured bands of groups on oxides and nitrides, mostly as powders or films, r²SCAN+rVV10's wavenumbers (with anharmonicity for stretches of H, and otherwise harmonic) are a median 1.5% off, or 27 cm⁻¹, with 11 too high. 25 are within 6%, and the worst is 9% off. Of 24 differences of 20 cm⁻¹ or more between like bands, 19 have the right sign, and their median error is 60%. 2 more measured bands couldn't be matched with a calculated one. 1 hadn't finished, and couldn't turn the verdict. That missed our marks, which were a median of 2.5%, nine in ten within 6%, four signs in five, and differences to 50%.", "Intensities weren't checked on surfaces. In 21 measured bands of 8 small gases, r²SCAN+rVV10's are a median 18% off, and lie between 0.7 and 1.6 times the measured ones, which are themselves unsure by 10 to 20%.", "The former's intensities of over 10 km/mol changed by a median of under 1% (at most 87%).", "The former's intensities of over 10 km/mol changed by a median 3% (at most 25%).", "Wavenumbers are unscaled, and are for this one structure at rest, with its periodic images moving in phase. Overtones, Fermi resonances, line widths, temperature, other conformers and sites, and coupling to groups that are held are all left out."], "before_the_step": {"moving_atoms": "H₃O₃", "modes_given": "7 of 18", "bands": [{"assignment": "O–H stretch of OH on Hf", "at": "O121 O122", "modes": 2, "harmonic_per_cm": {"r²SCAN+rVV10": 3809, "rev-vdW-DF2": 3684, "PBEsol": 3704}, "with_anharmonicity_per_cm": 3623, "harmonic_with_D_per_cm": 2772, "bond_Å": {"r²SCAN+rVV10": 0.961, "rev-vdW-DF2": 0.972, "PBEsol": 0.972}, "force_constant_eV_per_Å2": 49.7}, {"assignment": "O–H stretch of hydrogen-bonded OH on two Hf", "at": "O115", "modes": 1, "harmonic_per_cm": {"r²SCAN+rVV10": 3112, "rev-vdW-DF2": 2949, "PBEsol": 2687}, "with_anharmonicity_per_cm": 2813, "harmonic_with_D_per_cm": 2270, "bond_Å": {"r²SCAN+rVV10": 0.997, "rev-vdW-DF2": 1.012, "PBEsol": 1.03}, "force_constant_eV_per_Å2": 34.0, "hydrogen_bond": "1.73 Å from H to O"}, {"assignment": "bend of OH on two Hf", "at": "O115", "modes": 1, "harmonic_per_cm": {"r²SCAN+rVV10": 1088, "rev-vdW-DF2": 1080, "PBEsol": 1147}, "harmonic_with_D_per_cm": 789, "normal_intensity_km_per_mol": {"r²SCAN+rVV10": 0.4, "rev-vdW-DF2": 0.2, "PBEsol": 0.0}}, {"assignment": "bend of OH on two Hf", "at": "O115", "modes": 1, "harmonic_per_cm": {"r²SCAN+rVV10": 943, "rev-vdW-DF2": 946, "PBEsol": 1022}, "harmonic_with_D_per_cm": 686}, {"assignment": "bend of OH on Hf", "at": "O121 O122", "share_percent": 78, "mixed_with": "torsion of OH on Hf (17%)", "coupling_percent": 5, "modes": 2, "harmonic_per_cm": {"r²SCAN+rVV10": 704, "rev-vdW-DF2": 694, "PBEsol": 706}, "range_per_cm": [688, 712], "harmonic_with_D_per_cm": 552}], "strongest_left_out_for_their_coupling": ["antisymmetric Hf–O stretch of OH on two Hf", "torsion of OH on Hf", "Hf–O stretch of OH on Hf", "symmetric Hf–O stretch of OH on two Hf"], "agreement": "rev-vdW-DF2's wavenumbers lie a mean 2.1% below r²SCAN+rVV10's, and it agrees on the order of 1 of 1 pair of bands 20 to 200 cm⁻¹ apart. PBEsol's wavenumbers lie a mean 0.5% below r²SCAN+rVV10's, and it agrees on the order of 1 of 1 pair of bands 20 to 200 cm⁻¹ apart.", "positions_Å": "O115 6.68 6.40 14.84; H118 7.19 7.15 15.24; O121 7.96 8.69 15.47; O122 7.30 1.33 15.47; H124 8.74 8.65 16.02; H125 8.08 1.29 16.02"}, "after_the_step": {"moving_atoms": "Hf₄MoC₅H₃O₈", "modes_given": "31 of 63", "bands": [{"assignment": "O–H stretch of weakly hydrogen-bonded OH on Hf", "at": "O121 O122", "modes": 2, "harmonic_per_cm": {"r²SCAN+rVV10": 3801, "rev-vdW-DF2": 3672, "PBEsol": 3689}, "range_per_cm": [3798, 3805], "with_anharmonicity_per_cm": 3614, "harmonic_with_D_per_cm": 2766, "bond_Å": {"r²SCAN+rVV10": 0.962, "rev-vdW-DF2": 0.973, "PBEsol": 0.973}, "force_constant_eV_per_Å2": 49.4, "hydrogen_bond": "2.51 Å from H to O"}, {"assignment": "O–H stretch of hydrogen-bonded OH on two Hf and Mo", "at": "O115", "modes": 1, "harmonic_per_cm": {"r²SCAN+rVV10": 2683, "rev-vdW-DF2": 2534, "PBEsol": 2151}, "harmonic_with_D_per_cm": 1963, "normal_intensity_km_per_mol": {"r²SCAN+rVV10": 0.0, "rev-vdW-DF2": 0.2, "PBEsol": 2.8}, "bond_Å": {"r²SCAN+rVV10": 1.021, "rev-vdW-DF2": 1.036, "PBEsol": 1.065}, "force_constant_eV_per_Å2": 26.2, "hydrogen_bond": "1.59 Å from H to O"}, {"assignment": "C–O stretch of CO on Mo", "at": "O135 O137 O139", "modes": 1, "harmonic_per_cm": {"r²SCAN+rVV10": 2131, "rev-vdW-DF2": 2067, "PBEsol": 2084}, "harmonic_with_D_per_cm": 2132, "bond_Å": {"r²SCAN+rVV10": 1.145, "rev-vdW-DF2": 1.154, "PBEsol": 1.153}, "force_constant_eV_per_Å2": 104.3}, {"assignment": "C–O stretch of CO on Mo", "at": "O135 O137 O139", "modes": 2, "harmonic_per_cm": {"r²SCAN+rVV10": 2047, "rev-vdW-DF2": 1986, "PBEsol": 2006}, "range_per_cm": [2034, 2064], "by_field_per_cm": {"normal": 2034, "in_plane": 2050}, "harmonic_with_D_per_cm": 2047, "bond_Å": {"r²SCAN+rVV10": 1.146, "rev-vdW-DF2": 1.156, "PBEsol": 1.155}, "force_constant_eV_per_Å2": 103.2}, {"assignment": "O–C stretch of C on Mo and O", "at": "C132", "modes": 1, "harmonic_per_cm": {"r²SCAN+rVV10": 1928, "rev-vdW-DF2": 1880, "PBEsol": 1901}, "harmonic_with_D_per_cm": 1927, "in_plane_intensity_km_per_mol": {"PBEsol": 1700}, "bond_Å": {"r²SCAN+rVV10": 1.164, "rev-vdW-DF2": 1.172, "PBEsol": 1.171}, "force_constant_eV_per_Å2": 88.0}, {"assignment": "O–C stretch of C on Mo and O", "at": "C130 C132", "modes": 1, "harmonic_per_cm": {"r²SCAN+rVV10": 1880, "rev-vdW-DF2": 1839, "PBEsol": 1863}, "harmonic_with_D_per_cm": 1879, "normal_intensity_km_per_mol": {"r²SCAN+rVV10": 34, "rev-vdW-DF2": 15, "PBEsol": 7.9}, "in_plane_intensity_km_per_mol": {"PBEsol": 2700}, "bond_Å": {"r²SCAN+rVV10": 1.166, "rev-vdW-DF2": 1.174, "PBEsol": 1.172}, "force_constant_eV_per_Å2": 86.7}, {"assignment": "bend of OH on two Hf and Mo", "at": "O115", "modes": 1, "harmonic_per_cm": {"r²SCAN+rVV10": 1249, "rev-vdW-DF2": 1238, "PBEsol": 1299}, "harmonic_with_D_per_cm": 900}, {"assignment": "bend of OH on two Hf and Mo", "at": "O115", "modes": 1, "harmonic_per_cm": {"r²SCAN+rVV10": 1129, "rev-vdW-DF2": 1113, "PBEsol": 1175}, "harmonic_with_D_per_cm": 815}, {"assignment": "bend of OH on Hf", "at": "O121", "share_percent": 69, "mixed_with": "torsion of OH on Hf (25%)", "modes": 1, "harmonic_per_cm": {"r²SCAN+rVV10": 779, "rev-vdW-DF2": 759, "PBEsol": 757}, "harmonic_with_D_per_cm": 585}, {"assignment": "bend of OH on Hf", "at": "O122", "share_percent": 75, "mixed_with": "torsion of OH on Hf (22%)", "coupling_percent": 7, "modes": 1, "harmonic_per_cm": {"r²SCAN+rVV10": 711, "rev-vdW-DF2": 708, "PBEsol": 720}, "harmonic_with_D_per_cm": 556}, {"assignment": "skeletal bend at Mo on five C and O", "at": "Mo127", "share_percent": 47, "mixed_with": "skeletal bend at O on C and Hf (30%)", "modes": 1, "harmonic_per_cm": {"r²SCAN+rVV10": 655, "rev-vdW-DF2": 632, "PBEsol": 640}, "harmonic_with_D_per_cm": 656}, {"assignment": "skeletal bend at Mo on five C and O", "at": "Mo127", "share_percent": 47, "mixed_with": "skeletal bend at C on Mo and O (26%); skeletal bend at O on C and Hf (20%)", "modes": 2, "harmonic_per_cm": {"r²SCAN+rVV10": 613, "rev-vdW-DF2": 592, "PBEsol": 601}, "range_per_cm": [609, 617], "harmonic_with_D_per_cm": 613}, {"assignment": "torsion of OH on Hf", "at": "O121 O122", "share_percent": 62, "mixed_with": "bend of OH on Hf (19%)", "coupling_percent": 7, "modes": 2, "harmonic_per_cm": {"r²SCAN+rVV10": 575, "rev-vdW-DF2": 564, "PBEsol": 558}, "range_per_cm": [564, 576], "harmonic_with_D_per_cm": 421}, {"assignment": "skeletal bend at Mo on five C and O", "at": "Mo127", "share_percent": 34, "mixed_with": "skeletal bend at O on C and Hf (34%); skeletal bend at C on Mo and O (20%)", "modes": 1, "harmonic_per_cm": {"r²SCAN+rVV10": 558, "rev-vdW-DF2": 537, "PBEsol": 541}, "harmonic_with_D_per_cm": 559}, {"assignment": "skeletal bend at C on Mo and O", "at": "C134 C136 C138", "share_percent": 41, "mixed_with": "skeletal bend at Mo on five C and O (36%); skeletal bend at O on C and Hf (19%)", "modes": 2, "harmonic_per_cm": {"r²SCAN+rVV10": 548, "rev-vdW-DF2": 529, "PBEsol": 535}, "range_per_cm": [538, 550], "harmonic_with_D_per_cm": 548, "normal_intensity_km_per_mol": {"r²SCAN+rVV10": 0.8, "rev-vdW-DF2": 0.7, "PBEsol": 1.3}}, {"assignment": "Mo–C stretch of C on Mo and O", "at": "C138", "share_percent": 62, "modes": 1, "harmonic_per_cm": {"r²SCAN+rVV10": 480, "rev-vdW-DF2": 472, "PBEsol": 490}, "harmonic_with_D_per_cm": 480, "bond_Å": {"r²SCAN+rVV10": 1.977, "rev-vdW-DF2": 1.981, "PBEsol": 1.966}, "force_constant_eV_per_Å2": 12.6}, {"assignment": "skeletal bend at C on Mo and O", "at": "C134 C136", "share_percent": 40, "mixed_with": "skeletal bend at Mo on five C and O (33%)", "modes": 1, "harmonic_per_cm": {"r²SCAN+rVV10": 473, "rev-vdW-DF2": 457, "PBEsol": 460}, "harmonic_with_D_per_cm": 472}, {"assignment": "antisymmetric Mo–C stretch of C on Mo and O", "at": "C130 C132 C138", "share_percent": 46, "mixed_with": "skeletal bend at Hf on seven O (25%)", "modes": 2, "harmonic_per_cm": {"r²SCAN+rVV10": 451, "rev-vdW-DF2": 439, "PBEsol": 450}, "range_per_cm": [446, 454], "harmonic_with_D_per_cm": 452, "bond_Å": {"r²SCAN+rVV10": 1.993, "rev-vdW-DF2": 1.999, "PBEsol": 1.986}, "force_constant_eV_per_Å2": 8.5}, {"assignment": "skeletal bend at Hf on six O", "at": "Hf108", "share_percent": 26, "mixed_with": "skeletal bend at Mo on five C and O (26%); skeletal bend at Hf on seven O (23%)", "coupling_percent": 7, "modes": 1, "harmonic_per_cm": {"r²SCAN+rVV10": 414, "rev-vdW-DF2": 409, "PBEsol": 427}, "harmonic_with_D_per_cm": 403}, {"assignment": "skeletal bend at C on Mo and O", "at": "C136 C138", "share_percent": 38, "mixed_with": "skeletal bend at Mo on five C and O (30%)", "modes": 1, "harmonic_per_cm": {"r²SCAN+rVV10": 393, "rev-vdW-DF2": 382, "PBEsol": 390}, "harmonic_with_D_per_cm": 391, "normal_intensity_km_per_mol": {"r²SCAN+rVV10": 0.1, "rev-vdW-DF2": 0.4, "PBEsol": 0.7}}, {"assignment": "Mo–C stretch of C on Mo and O", "at": "C134", "share_percent": 54, "mixed_with": "skeletal bend at C on Mo and O (18%)", "modes": 1, "harmonic_per_cm": {"r²SCAN+rVV10": 378, "rev-vdW-DF2": 376, "PBEsol": 393}, "harmonic_with_D_per_cm": 376, "normal_intensity_km_per_mol": {"r²SCAN+rVV10": 0.4, "rev-vdW-DF2": 0.5, "PBEsol": 1.0}, "bond_Å": {"r²SCAN+rVV10": 2.069, "rev-vdW-DF2": 2.068, "PBEsol": 2.051}, "force_constant_eV_per_Å2": 2.6}, {"assignment": "antisymmetric Mo–C stretch of C on Mo and O", "at": "C134 C136", "share_percent": 64, "modes": 2, "harmonic_per_cm": {"r²SCAN+rVV10": 363, "rev-vdW-DF2": 362, "PBEsol": 374}, "range_per_cm": [360, 366], "harmonic_with_D_per_cm": 361, "bond_Å": {"r²SCAN+rVV10": 2.073, "rev-vdW-DF2": 2.072, "PBEsol": 2.052}, "force_constant_eV_per_Å2": 2.4}, {"assignment": "skeletal bend at C on Mo and O", "at": "C134 C136", "share_percent": 35, "mixed_with": "skeletal bend at Mo on five C and O (30%); skeletal bend at O on C and Hf (29%)", "modes": 1, "harmonic_per_cm": {"r²SCAN+rVV10": 334, "rev-vdW-DF2": 324, "PBEsol": 333}, "harmonic_with_D_per_cm": 334, "normal_intensity_km_per_mol": {"r²SCAN+rVV10": 0.1, "rev-vdW-DF2": 0.1, "PBEsol": 0.1}, "in_plane_intensity_km_per_mol": {"PBEsol": 1.5}}], "strongest_left_out_for_their_coupling": ["Hf–O stretch of OH on Hf", "skeletal bend at Mo on five C and O"], "agreement": "rev-vdW-DF2's wavenumbers lie a mean 2.5% below r²SCAN+rVV10's, and it agrees on the order of 82 of 82 pairs of bands 20 to 200 cm⁻¹ apart. PBEsol's wavenumbers lie a mean 1.1% below r²SCAN+rVV10's, and it agrees on the order of 82 of 82 pairs of bands 20 to 200 cm⁻¹ apart.", "positions_Å": "Hf92 7.75 5.36 13.21; Hf102 4.48 3.20 13.61; Hf106 10.60 3.48 13.86; Hf108 4.98 7.15 13.77; O115 6.74 6.41 14.92; H118 7.25 7.26 15.17; O121 7.95 8.66 15.44; O122 7.33 1.33 15.45; H124 8.76 8.64 15.96; H125 8.13 1.27 15.98; Mo127 6.99 5.30 16.98; C130 8.53 4.14 16.44; O131 9.46 3.48 16.19; C132 5.66 3.93 16.41; O133 4.88 3.15 16.06; C134 8.43 6.66 17.58; O135 9.27 7.34 17.97; C136 5.47 6.53 17.69; O137 4.63 7.17 18.13; C138 7.09 4.45 18.75; O139 7.14 3.95 19.79"}, "difference_spectrum": {"about": "r²SCAN+rVV10's harmonic spectrum of the moving groups alone, after the step less before, for a field along the normal, with Gaussian lines 20 cm⁻¹ wide at half height. These are its largest peaks above 1010 cm⁻¹ that come from the bands given, each as the km/mol of one line of the same height. A band that only shifts makes a loss beside a gain, though one of the two can be too low or too weak to be listed. Gases aren't included. Nor are any groups that were held, whose intensities can change by as much or more, as an adsorbate screens or turns them.", "peaks": [{"per_cm": 3812, "mostly": "O–H stretch of OH on Hf"}, {"per_cm": 3794, "mostly": "O–H stretch of weakly hydrogen-bonded OH on Hf"}, {"per_cm": 3112, "mostly": "O–H stretch of hydrogen-bonded OH on two Hf"}, {"per_cm": 2131, "mostly": "C–O stretch of CO on Mo"}, {"per_cm": 2034, "mostly": "C–O stretch of CO on Mo"}, {"per_cm": 1928, "gain": 520, "mostly": "O–C stretch of C on Mo and O"}, {"per_cm": 1880, "gain": 34, "mostly": "O–C stretch of C on Mo and O"}, {"per_cm": 1249, "mostly": "bend of OH on two Hf and Mo"}, {"per_cm": 1129, "mostly": "bend of OH on two Hf and Mo"}], "held_groups": "By PBEsol's forces in fields of ±0.1 V/Å, and with each bond as a local mode, the held bonds' stretches' summed normal intensity goes from 94 to 74 km/mol for 3 O–H."}, "run_times": ["r²SCAN+rVV10 relaxation in VASP, after a rough warm-up in PBEsol, 3 runs (126 to 137 atoms): 1,582 to 7,961 s each on 32 vCPUs (AMD EPYC).", "r²SCAN+rVV10 force constants and dipole derivatives by finite differences in VASP, after a rough warm-up in PBEsol, 9 runs (126 to 137 atoms): 2,861 to 14,256 s each on 32 vCPUs (AMD EPYC, Intel Xeon).", "rev-vdW-DF2 relaxation in VASP, after a rough warm-up in PBEsol, 2 runs (126 atoms): 1,130 to 11,230 s each on 16 vCPUs (AMD EPYC).", "rev-vdW-DF2 force constants and dipole derivatives by finite differences in VASP, after a rough warm-up in PBEsol, 2 runs (126 atoms): 3,347 to 4,114 s each on 16 vCPUs (AMD EPYC).", "PBEsol relaxation in VASP, after a rough warm-up in PBEsol, 3 runs (126 to 137 atoms): 1,282 to 9,622 s each on 16 vCPUs (AMD EPYC).", "PBEsol force constants and dipole derivatives by finite differences in VASP, after a rough warm-up in PBEsol, 7 runs (126 to 137 atoms): 1,567 to 12,518 s each on 16 vCPUs (AMD EPYC).", "PBEsol Born charges by perturbation theory in VASP, after a rough warm-up in PBEsol, 2 runs (126 to 137 atoms): 4,811 to 14,161 s each on 16 vCPUs (AMD EPYC, Intel Xeon).", "PBEsol forces in two fields along the normal in VASP, after a rough warm-up in PBEsol, 2 runs (126 to 137 atoms): 695 to 712 s each on 16 vCPUs (AMD EPYC, Intel Xeon).", "rev-vdW-DF2 relaxation in VASP, after a rough warm-up in PBEsol (137 atoms): 3,883 s on 32 vCPUs (AMD EPYC).", "rev-vdW-DF2 force constants and dipole derivatives by finite differences in VASP, after a rough warm-up in PBEsol, 5 runs (137 atoms): 1,302 to 8,807 s each on 32 vCPUs (AMD EPYC, Intel Xeon)."]}